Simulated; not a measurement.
{"formula": "PdAgAu14", "space_group": "Amm2", "property": "orbital make-up of the electronic states", "method": {"name": "r²SCAN, with Löwdin's projections of the states", "program": "our DFT code", "known_error": "In our tests on 61 crystals, our DFT code and VASP agreed within 0.05 eV on a centre and 1 point on a share nine times in ten, but another choice of orbitals often changes a share by 10 to 60% of itself, and typically moves a centre by 0.1 eV, or by 0.3 for an early metal's d and 0.7 for a metal's p."}, "notes": ["Our DFT code projects the states on free atoms' orbitals, made orthogonal by Löwdin's method, and our own script averages over energy, so counts and shares are approximate.", "A shell's centre is the mean energy of the middle 80% of its filled states, over all its element's atoms, and its marks are the means around their 10% and 90% points. Its count includes its share of the bonds, so a formally empty shell has one too.", "Energies are from the Fermi level, and states are counted down to −12 eV. A shell may have gaps between its marks, so its centre is a mean and needn't be a level. Weight in a distant band can pull a mark far out, and the centre too.", "Densities of states are of both spins, and are converged to about 5%, except beside narrow peaks and in dips. Those at the Fermi level are averaged over about 0.1 eV, so beside a steep edge they take in its tail.", "These states are calculated without spin–orbit coupling, which would split Au 5d."], "caution": "Some of these results are doubtful; see the notes after them.", "values": {"filled_shells": {"Pd 4d": {"electrons_per_atom": 9.5, "centre_eV": -2.07, "lower_mark_eV": -4.8, "upper_mark_eV": -1.0}, "Ag 4d": {"electrons_per_atom": 9.9, "centre_eV": -4.41, "lower_mark_eV": -6.0, "upper_mark_eV": -2.6}, "Au 5d": {"electrons_per_atom": 9.8, "centre_eV": -4.2, "lower_mark_eV": -6.3, "upper_mark_eV": -2.2}}, "states_at_the_fermi_level_per_eV_per_atom": 0.37, "mean_states_per_eV_per_atom_in_ranges_from_the_fermi_level": {"−1.5 to 0 eV": 0.47, "−0.3 to 0 eV": 0.31, "0 to 0.3 eV": 0.27, "0 to 1.5 eV": 0.26}, "shares_at_the_fermi_level_percent": {"Au 5d": 27, "Pd 4d": 7, "Ag 4d": 1, "the rest": 65}, "states_at_the_fermi_level_per_eV_per_atom_of_its_element": {"Pd 4d": 0.39, "Ag 4d": 0.06, "Au 5d": 0.11}}, "structure": {"cell": {"a": 9.597, "b": 5.827, "c": 9.933}, "sites": [["Pd", "2a", 0, 0, 0], ["Ag", "2a", 0, 0, 0.5005], ["Au", "2b", 0.5, 0, 0.3418], ["Au", "2b", 0.5, 0, 0.8419], ["Au", "4c", 0.2462, 0, 0.1702], ["Au", "4c", 0.2488, 0, 0.6704], ["Au", "4d", 0, 0.2493, 0.7504], ["Au", "4e", 0.5, 0.2497, 0.0919], ["Au", "8f", 0.2471, 0.2491, 0.9214]], "relaxed_in": "r²SCAN", "starting_structure": "a calculated one from the Alexandria database"}, "ground_state": {"method": "r²SCAN", "program": "our DFT code", "energy_above_hull_meV_per_atom": 11, "magnetic_order": "none"}, "notes_on_the_results": {"notes": ["Within 1.5 eV of the Fermi level the density of states, per eV and atom and averaged over about 0.1 eV, is highest (1.11) at −1.35 eV. Within 1.5 eV of the Fermi level it is lowest (0.17) at +0.30 eV.", "The rest of the states lies in shells that aren't named, such as most elements' outer s, or in no orbital, as between the atoms. At the Fermi level it is so large that the named shells are a poor description. Most metals' empty p shells aren't projected on, so their neighbours' counts and shares take in part of that weight."]}, "run_times": {"this_property": ["Our DFT code, r²SCAN single point with density of states (16 atoms, 196 k-points, 1,183-point k-mesh for the density of states): 2.2 min on 16 vCPUs (Intel Xeon)."]}}